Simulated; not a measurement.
{"defect": "a vacancy of N", "passivant": "F", "place": "5.9 Å into the GaN from interface 2, the N face, (000-1), of GaN under SiO₂", "stack": "SiO₂ on the polar faces of GaN", "series": ["the passivants of one N vacancy (at N68, a vacancy of N) in a stack of SiO₂ on the polar faces of GaN, by the passivant", "F at the N vacancy of GaN in a stack of SiO₂ on the polar faces of GaN, by its depth at interface 1, the Ga face, (0001), of GaN under SiO₂"], "model": "The clean cell has 266 atoms and is 11.5 × 11.5 Å in the plane. It repeats 12 Å of GaN and 13 Å of amorphous SiO₂, with no vacuum. In the plane the GaN has r²SCAN's lattice constant (a = 3.184 Å). The film is one small, fully bonded network of about 2.3 g/cm³, which stands in for the glass. Interface 1 has 12 Ga–O bonds to the film. Interface 2 has seven N–Si and four N–Ga bonds to the film, with four Ga atoms in the film beside it. Both faces' bonding was chosen by counting electrons, to fill every bond and to offset the crystal's polarisation. The cell has one threefold Ga atom and three threefold O atoms. The cell is one of 48 networks that were annealed by switching bonds under a model of springs, with six H atoms on chosen sorts of site. The learned potential PET-MAD relaxed the lowest, and r²SCAN chose among eight for a low energy, a clean gap, a small field in the channel and a usual density. The cell was aged until 47 anneals and pushes with PET-MAD proposed nothing that r²SCAN put 0.01 eV lower. r²SCAN then relaxed its atoms and its period. A real interface has many local structures, and this is only one.", "method": "Plane-wave PAW DFT in our DFT code, with waves that fade out about a cutoff of 510 eV and end at 561, the one k-point (¼, ¼, ¼) and 0.01 eV of Gaussian smearing. The meta-GGA r²SCAN and the screened hybrid HSE06 each relaxed all the atoms, at a fixed lattice. The learned potential PET-MAD, which knows no charge, relaxed 86 starts of the bare defect and 52 with the passivant, and proposed their forms. Rough neutral single points, and then the relaxed states' orbitals, suggested which charges could be stable with the Fermi level between about -0.2 and 3.5 eV on HSE06's scale below. No charge past ±4 was tried, nor past ±2 in a cell that differs from the clean one only by an O atom or an added H. r²SCAN relaxed the likeliest forms, and any that were built by rule, with the charge +3, +2, +1, 0, −1, −2, −3 or −4 when bare and +2, +1 or 0 with the passivant. In each charge that the bare defect or the passivated one held, it also relaxed any new form among the lowest two that another learned potential found from those forms and 32 or more distortions. For the bare and the passivated defect that search had two rounds, whose starts and forms are counted together, repeats included. The second had more and other distortions, and handed up to twice as many forms to r²SCAN. In the end, in the model of the images, one Gaussian and its dipole were replaced, unless that gave a lower energy, by three Gaussian charges of either sign, at the defect's centre and 4 Å above and below it, which add up to its own and are fitted to the far atoms' potential. The forms were then ranked again. HSE06 relaxed the lowest of them, and further starts. Each charge's lowest state was then solved again with a free spin and a search for lower electronic states. A charge counts only if it stays at the defect, and its periodic images are removed by this study's own solution of Komsa and Pasquarello's model for layered dielectrics. The single points are only of the charges that HSE06 holds. So small a cell can't show a shallow level. A layer's band edges are calculated apart, in the same functional on a k-mesh, and lined up by the potential at its inner atoms. They are the bulk material's, and lack a thin layer's confinement, though a monolayer's are those of the lone sheet. A crystal's have r²SCAN's shift from spin–orbit coupling, which nothing else has, and a glass's lie in the tails of its bands. No energy has vibrations or temperature.", "known_errors": "Against 10 measured activation energies of H₂'s reaction with dangling bonds and of the H's loss, with zero-point terms, HSE06 was 0.35 eV off on average (16% of their size). That missed our marks, but beat predicting no change between like cases. The others' mean misses were: HISS 0.36 eV (17%), r²SCAN 0.39 eV (18%). At the Si and Ge of a channel, its barriers counted from H₂ in the gas were on average 0.33 eV too low (21%), and its energies to free an H atom 0.48 eV too high (18%). Some of the measured barriers count from H₂ dissolved in the oxide, which could move that first error by 0.1 eV (6%) either way. Those are all in Si, SiGe, SiC or SiO₂, and no other material's, passivant's or step's energy was checked. r²SCAN's anharmonic X–H stretches were on average 2.6% from 12 measured ones, some of them on free surfaces. That failed our check, as it did no better between like cases than predicting no change. Against 10 measured levels of dangling bonds at Si and SiC under SiO₂, HSE06 was 0.58 eV off on average (28% of the gap). That failed our check, as it did no better between like cases than predicting no change. On Si its +1/0 levels were on average 0.31 eV too low (28%), and its 0/−1 levels 0.13 eV too high (12%). On SiC those of a C adatom over a second-layer C, which may not be the measured centre, were 2.01 eV too high (62%). On the hollow site, which was tried afterwards, its +1/0 level was 0.43 eV too low (13%), and its 0/−1 level 0.92 eV too high (28%). Against 46 measured levels of main-group defects in bulk crystals, placed in the middle of such stacks' channels, HSE06 gave a value for 43, and was 0.13 eV off on average (7% of the gap). That missed our marks, but beat predicting no change between like cases. Against 24 measured levels of transition metals placed likewise, HSE06 was 0.18 eV off on average (13% of the gap). That passed our check. Against 9 measured levels in insulators, which are less surely assigned, HSE06 gave a value for 7, and was 0.54 eV off on average (8% of the insulator's calculated gap), mostly too low. That missed our marks, but beat predicting no change between like cases. Against 36 measured valence offsets at insulators, HSE06 was 0.73 eV off on average (36% of their size), mostly too low. That missed our marks, but beat predicting no change between like cases. HSE06's isotropic hyperfine couplings were a median of 22% from 9 measured ones. That missed our marks, but beat predicting no change between like cases. This stack's HSE06 barrier for holes from GaN into amorphous SiO₂, at its (0001) face, is 1.16 eV (53%) under the median of 4 laboratories' measurements, which span 1.4 eV. This stack's HSE06 barrier for holes from GaN into amorphous SiO₂, at its (000-1) face, is 1.60 eV (60%) under the median of 2 laboratories' measurements, which span 1.1 eV. This stack's HSE06 barrier for electrons from GaN into amorphous SiO₂, at its (0001) face, is 0.31 eV (11%) over one laboratory's measurement. This stack's HSE06 barrier for electrons from GaN into amorphous SiO₂, at its (000-1) face, is 1.10 eV (52%) over one laboratory's measurement. A 4×4 k-mesh moved r²SCAN's formation energies of seven defects by up to 0.03 eV (about 1%) in a stack on Si that is 12 Å wide, and a Si vacancy's by 0.18 eV (about 5%) in one of 11 Å. The search for forms had one round unless the method says two, and it can miss a lower one, above all in a glass. After one round, a harder search put some charge over 0.1 eV lower in r²SCAN in 18 of 70 random defects, by 0.55 eV on average (19% of those formation energies) and up to 1.3. After two, a third round did so in 8 of 50 others, by 0.47 eV on average (23% of those formation energies) and up to 1.0. A state with fewer than two unpaired electrons had our DFT code's light search for lower electronic states, and its standard one lowered none of 180 such states. In 139 defects, VASP's r²SCAN levels on the same structures differed by 0.02 eV on average (0.8% of the first layer's HSE06 gap). In 73 cases drawn at random, a wider search from another seed found a passivated form over 0.1 eV lower in r²SCAN for 21, by up to 3.44 eV (74% of its binding energy). In 69 cases, VASP's r²SCAN binding energy on the same structures differed by 0.03 eV on average (0.5%).", "notes": ["The lone interstitial: In HSE06's charge −1 it brings the new bonds Ga53–F267, Ga56–F267 and Ga58–F267. Charge +4 and +3 is lower in part of the gap, with holes in a new bond between two of the stack's anions beside the F."], "conventions": "Edges, levels and orbitals count from each functional's own valence edge of GaN, where that layer comes nearest to the bare defect, though a lone interstitial inside that layer counts from the edge at its own place. A built-in field makes that edge vary with depth, which moves any energy that changes the charge. A binding energy is what it takes to remove the passivant, and a reaction energy is negative where passivation gives energy off. An energy at an edge or at mid-gap has the Fermi level there in GaN, and each defect in its lowest held charge. Atoms keep their numbers in the clean stack, added ones follow those, and z runs across the layers. Each near atom is at its periodic image nearest the defect, so a bond may cross the cell's edge. An IAO charge is an atom's charge in our DFT code's intrinsic atomic orbitals.", "band_edges_eV": {"HSE06": {"GaN": {"valence": 0.0, "conduction": 3.21}, "amorphous SiO₂": {"valence": -1.08, "conduction": 6.4}}, "HISS": {"GaN": {"valence": 0.0, "conduction": 4.06}, "amorphous SiO₂": {"valence": -1.3, "conduction": 7.24}}, "TASK": {"GaN": {"valence": 0.0, "conduction": 3.11}, "amorphous SiO₂": {"valence": -0.92, "conduction": 7.58}}, "r²SCAN": {"GaN": {"valence": 0.0, "conduction": 2.36}, "amorphous SiO₂": {"valence": -0.77, "conduction": 5.6}}, "G₀W₀ from HSE06, in the bulk crystal, on HSE06's scale, with no like correction to the defect's levels": {"known_error": "G₀W₀'s edges aren't shown to be better than the hybrids'. It has no vertex terms or vibrations, its gap of Si is 1.41 eV, or 26% over the 1.12 measured at room temperature, and a start from r²SCAN made seven crystals' gaps 6 to 15% narrower.", "GaN": {"valence": -0.8, "conduction": 3.11}}}, "binding_energy_eV": {"against a free F atom": {"with both in charge +2": {"HSE06": 6.21, "HISS": 6.49, "r²SCAN": 6.46}, "with both in charge +1": {"HSE06": 3.67, "HISS": 3.83, "r²SCAN": 4.01}, "with both in charge 0": {"HSE06": 4.25, "HISS": 4.42, "r²SCAN": 4.51}, "at the valence edge": {"HSE06": 5.82, "HISS": 5.62, "r²SCAN": 6.22}, "at mid-gap": {"HSE06": 4.89, "HISS": 5.12, "r²SCAN": 5.04}, "at the conduction edge": {"HSE06": 4.18, "HISS": 3.99, "r²SCAN": 4.51}}, "against interstitial F, as found at one place 4.9 Å into the GaN": {"at the valence edge, with that as the fluoride ion": {"HSE06": 7.13, "r²SCAN": 6.57}, "at mid-gap, with that as the fluoride ion": {"HSE06": 4.58, "r²SCAN": 4.21}, "at the conduction edge, with that as the fluoride ion": {"HSE06": 2.28, "r²SCAN": 2.49}, "at the valence edge, with that in its lowest charge, which in HSE06 is +4": {"HSE06": 3.35, "r²SCAN": 5.1}}}, "reaction_energy_at_mid-gap_eV": {"exchanging atoms with F₂ molecules": {"HSE06": -4.11, "HISS": -4.47, "r²SCAN": -4.18}, "from HF, giving off 1/2 H₂": {"HSE06": -1.2, "HISS": -1.43, "r²SCAN": -1.37}}, "effect on the gap of GaN": {"bare, it has a deep level in the gap; with the passivant, it has a deep level in the gap": ["HSE06", "HISS", "TASK", "r²SCAN"]}, "lowest_held_charges_as_the_Fermi_level_rises_through_that_gap": {"bare": {"HSE06": ["+3", "+1", "0", "−1"], "HISS": ["+3", "+1", "0", "−1"], "TASK": ["+1", "0", "−1"], "r²SCAN": ["+1", "0"]}, "passivated": {"HSE06": ["+2", "0"], "HISS": ["+2", "0"], "TASK": ["+2", "0"], "r²SCAN": ["+2", "0"]}}, "charge_transition_levels_eV": {"bare": {"+3/+2, which are never the lowest together in HSE06": {"HSE06": 0.39, "HISS": 0.87, "TASK": 0.01, "r²SCAN": -0.24}, "+3/+1": {"HSE06": 0.33, "HISS": 0.77, "TASK": -0.1, "r²SCAN": -0.24}, "+2/+1, which are never the lowest together in HSE06": {"HSE06": 0.28, "HISS": 0.66, "TASK": -0.22, "r²SCAN": -0.23}, "+1/0": {"HSE06": 2.99, "HISS": 3.5, "TASK": 2.55, "r²SCAN": 2.33}, "0/−1": {"HSE06": 3.14, "HISS": 3.63, "TASK": 2.67, "r²SCAN": 2.56}}, "passivated": {"+2/+1, which are never the lowest together in HSE06": {"HSE06": 2.82, "HISS": 3.32, "TASK": 2.63, "r²SCAN": 2.21}, "+2/0": {"HSE06": 2.62, "HISS": 3.11, "TASK": 2.33, "r²SCAN": 2.02}, "+1/0, which are never the lowest together in HSE06": {"HSE06": 2.41, "HISS": 2.91, "TASK": 2.03, "r²SCAN": 1.84}}}, "agreement_of_the_functionals": {"spread_of_the_binding_energy_at_mid-gap": "0.23 eV, or 5% of HSE06's binding energy", "all_give_the_reaction_with_the_elements_one_sign": true}, "bare_at_mid-gap_in_HSE06": [{"charge": "+1", "net_spin_moment_mu_B": 0, "atoms": [{"atom": "Ga86", "bonds_angstrom": {"N70": 1.933, "N73": 1.937, "N101": 1.945}, "bond_angles_degrees": [108.3, 111.0, 111.4], "iao_charge": 0.68, "iao_charge_in_the_clean_stack": 0.85}, {"atom": "Ga83", "bonds_angstrom": {"N65": 1.932, "N71": 1.936, "N98": 1.941}, "bond_angles_degrees": [109.5, 111.0, 111.2], "iao_charge": 0.69, "iao_charge_in_the_clean_stack": 0.86}, {"atom": "Ga80", "bonds_angstrom": {"N95": 1.921, "N67": 1.926, "N64": 1.93}, "bond_angles_degrees": [108.9, 110.1, 111.4], "iao_charge": 0.72, "iao_charge_in_the_clean_stack": 0.86}, {"atom": "Ga53", "bonds_angstrom": {"N35": 1.914, "N38": 1.922, "N41": 1.924}, "bond_angles_degrees": [110.5, 111.8, 111.9], "iao_charge": 0.72, "iao_charge_in_the_clean_stack": 0.86}], "distances_across_the_defect_angstrom": {"Ga86–Ga83": 3.16, "Ga86–Ga53": 3.2, "Ga86–Ga80": 3.2, "Ga83–Ga80": 3.22, "Ga83–Ga53": 3.22, "Ga80–Ga53": 3.24}, "largest_move_of_a_host_atom_angstrom": {"within 5 Å": 0.04, "beyond": 0.03}, "localised_orbitals": [{"eV": -0.25, "spin": "both", "filling": 1.0, "share_on_the_near_atoms": 0.62, "largest_shares": {"Ga86": 0.09, "Ga53": 0.08, "Ga83": 0.08, "Ga80": 0.08}}, {"eV": 3.42, "spin": "both", "filling": 0.0, "share_on_the_near_atoms": 0.47, "largest_shares": {"Ga80": 0.13, "Ga86": 0.07, "Ga53": 0.04, "Ga83": 0.04}}, {"eV": 3.61, "spin": "both", "filling": 0.0, "share_on_the_near_atoms": 0.7, "largest_shares": {"Ga53": 0.22, "Ga83": 0.09, "Ga80": 0.06, "Ga86": 0.06}}, {"eV": 3.68, "spin": "both", "filling": 0.0, "share_on_the_near_atoms": 0.73, "largest_shares": {"Ga83": 0.19, "Ga86": 0.13, "Ga80": 0.1, "Ga53": 0.05}}], "included_correction_for_periodic_images_eV": 0.12}], "passivated_in_HSE06": [{"charge": "+2", "net_spin_moment_mu_B": 0, "atoms": [{"atom": "F267", "bonds_angstrom": {"Ga86": 2.171, "Ga83": 2.19, "Ga80": 2.193}, "bond_angles_degrees": [110.0, 110.5, 110.5], "iao_charge": -0.44}], "new_bonds_angstrom": {"Ga80–F267": 2.19, "Ga83–F267": 2.19, "Ga86–F267": 2.17}, "largest_move_of_a_host_atom_angstrom": {"within 5 Å": 0.36, "beyond": 0.08}, "included_correction_for_periodic_images_eV": 0.47, "near_atoms_angstrom": {"F267": [-0.5, -0.64, 0.64], "Ga53": [-0.49, -0.65, -1.7], "Ga86": [1.46, -0.07, 1.35], "N73": [1.69, 1.63, 0.57], "N41": [1.28, -0.14, -2.08], "Ga83": [-2.0, 0.79, 1.34], "Ga58": [1.7, 1.64, -1.4], "N38": [-1.84, 0.63, -2.01], "N71": [-1.38, 2.41, 0.57], "N70": [2.55, -1.41, 0.58], "Ga56": [-1.39, 2.43, -1.42], "Ga80": [-1.01, -2.67, 1.31], "Ga87": [0.38, 2.91, 1.27], "N35": [-0.94, -2.46, -1.88], "Ga55": [2.58, -1.41, -1.38], "N101": [1.22, -0.14, 3.23], "N42": [0.38, 2.89, -2.05]}}, {"charge": "+1", "net_spin_moment_mu_B": 1, "atoms": [{"atom": "F267", "bonds_angstrom": {"Ga53": 2.046, "Ga86": 2.057, "Ga80": 2.06}, "bond_angles_degrees": [116.6, 120.6, 121.6], "iao_charge": -0.42}, {"atom": "Ga83", "bonds_angstrom": {"N65": 1.953, "N71": 1.957, "N98": 1.957}, "bond_angles_degrees": [108.9, 113.0, 113.0], "iao_charge": 0.63, "iao_charge_in_the_clean_stack": 0.86}], "new_bonds_angstrom": {"Ga53–F267": 2.05, "Ga80–F267": 2.06, "Ga86–F267": 2.06}, "largest_move_of_a_host_atom_angstrom": {"within 5 Å": 0.31, "beyond": 0.06}, "hirshfeld_spins": {"Ga83": 0.34, "F267": 0.09, "N98": 0.07, "N71": 0.06}, "hyperfine_couplings_MHz": [{"atom": "Ga83", "isotope": "Ga-69", "isotropic": 1890.8, "principal_values": [1803.5, 1805.0, 2064.1]}, {"atom": "F267", "isotope": "F-19", "isotropic": 1527.7, "principal_values": [1434.6, 1436.9, 1711.6]}, {"atom": "Ga86", "isotope": "Ga-69", "isotropic": 65.2, "principal_values": [54.8, 55.8, 85.1]}, {"atom": "N98", "isotope": "N-14", "isotropic": 32.9, "principal_values": [29.3, 29.5, 39.8]}], "localised_orbitals": [{"eV": 1.89, "spin": "up", "filling": 1.0, "share_on_the_near_atoms": 0.62, "largest_shares": {"Ga83": 0.31, "F267": 0.13, "N98": 0.08, "N71": 0.06}}], "included_correction_for_periodic_images_eV": 0.13}, {"charge": "0", "net_spin_moment_mu_B": 0, "atoms": [{"atom": "F267", "bonds_angstrom": {"Ga53": 1.896, "Ga86": 1.955}, "bond_angles_degrees": [141.7], "iao_charge": -0.45}], "new_bonds_angstrom": {"Ga53–F267": 1.9, "Ga80–Ga83": 2.75, "Ga86–F267": 1.95}, "largest_move_of_a_host_atom_angstrom": {"within 5 Å": 0.4, "beyond": 0.07}, "localised_orbitals": [{"eV": 1.43, "spin": "both", "filling": 1.0, "share_on_the_near_atoms": 0.57, "largest_shares": {"Ga80": 0.25, "Ga83": 0.17, "F267": 0.09, "N95": 0.08}}], "included_correction_for_periodic_images_eV": 0.0}], "higher_forms_with_the_passivant": {"charge 0": {"r²SCAN": [{"eV_higher": 0.06, "net_spin_moment_mu_B": 0, "new_bonds_angstrom": {"Ga53–F267": 1.92, "Ga80–F267": 1.96, "Ga83–Ga86": 2.74}}]}}, "run_times": ["r²SCAN relaxation in our DFT code, 63 runs (265 to 267 atoms): 59 to 3,384 s each on 16 vCPUs (AMD EPYC, AMD EPYC 9755, Intel Xeon, Intel Xeon Platinum 8259CL).", "search of the defect's forms with the learned potential PET-MAD, 6 runs (265 to 267 atoms): 149 to 553 s each on 16 vCPUs (AMD EPYC, Intel Xeon).", "r²SCAN single point with a search for lower states in our DFT code, 12 runs (265 to 267 atoms): 156 to 1,254 s each on 16 vCPUs (AMD EPYC, Intel Xeon).", "r²SCAN rough single points on the proposed forms in our DFT code, 15 runs (265 to 267 atoms): 55 to 247 s each on 16 vCPUs (AMD EPYC, AMD EPYC 9755, AMD EPYC 9R45, Intel Xeon, Intel Xeon 6975P-C).", "relaxations with a learned potential, and not DFT, 25 runs (265 to 267 atoms): 5 to 19 s each on one shared H100.", "HSE06 relaxation in our DFT code, 8 runs (265 to 267 atoms): 371 to 1,102 s each on 16 vCPUs (AMD EPYC, Intel Xeon).", "HSE06 single point with a search for lower states in our DFT code, 6 runs (265 to 266 atoms): 35 to 44 s each on one H200.", "HSE06 relaxation in our DFT code, 3 runs (265 atoms): 22 to 46 s each on one H200.", "r²SCAN relaxation in our DFT code, 16 runs (266 atoms): 12 to 26 s each on one H100.", "r²SCAN single point with a search for lower states in our DFT code, 3 runs (266 atoms): 13 to 18 s each on one H100.", "HSE06 relaxation in our DFT code, 3 runs (266 atoms): 18 to 25 s each on one H100.", "HSE06 single point with a search for lower states in our DFT code, 3 runs (266 atoms): 42 to 57 s each on one H100.", "HISS single point with a search for lower states in our DFT code, 6 runs (265 to 266 atoms): 51 to 93 s each on one H200.", "TASK single point with a search for lower states in our DFT code, 6 runs (265 to 266 atoms): 142 to 423 s each on 16 vCPUs (AMD EPYC, Intel Xeon).", "HISS single point with a search for lower states in our DFT code, 3 runs (266 atoms): 63 to 69 s each on one H100.", "TASK single point with a search for lower states in our DFT code, 3 runs (266 atoms): 17 to 20 s each on one H100.", "HSE06 relaxation in our DFT code, 7 runs (267 atoms): 374 to 1,302 s each on 32 vCPUs (AMD EPYC, Intel Xeon).", "HSE06 single point with a search for lower states in our DFT code, 6 runs (267 atoms): 670 to 5,509 s each on 32 vCPUs (AMD EPYC, Intel Xeon)."]}